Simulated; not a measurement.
{"series": "HfO2 with 2 Y on cation sites and 2 Nb on cation sites, in a cell of 32 formula units, as a (001) film", "what_changes": "the strain", "about": "These values are gathered from the members' own records, and the series may have further members that aren't given here. A pair of members is compared in the methods that have both. The methods disagree on it if two put it in opposite orders, each by more than any stated margin, and it's otherwise too close to tell if one is within that margin. Signs are counted likewise. A percentage is null where the mean size is within the margin. Agreement between methods doesn't show that they're right.", "quantities": [{"quantity": "the monoclinic (P2₁/c) phase's energy over that of the polar phase in the film's named orientation, in meV per formula unit"}, {"quantity": "the tetragonal (P4₂/nmc) phase's energy over that of the polar phase in the film's named orientation, in meV per formula unit"}, {"quantity": "the best-oriented polar phase's energy over that of the polar phase in the film's named orientation, in meV per formula unit"}, {"quantity": "the polar phase's gap, in eV", "methods_and_checks": ["DFT, from structures that the learned potential PET-MAD proposed. Each semilocal functional has its own relaxations, and any other method is a single point on those of r²SCAN+rVV10. A film is a bulk cell, strained from its own composition's stress-free polar phase. The gap counts a defect's level. The nearest checks against measurements follow. The HSE06 gap, against a film of Hf0.5Zr0.5O2: 6% too high on 1 value (mark 10%). This met our marks."], "agreement": {"margin": 0.03, "all methods": {"on_each_pair's_order": {"agree": 0, "disagree": 0, "too_close_to_tell": 3}}, "r²SCAN against r²SCAN+rVV10": {"on_each_pair's_order": {"agree": 0, "disagree": 0, "too_close_to_tell": 3}, "mean_difference": 0.0167, "mean_absolute_difference_as_percent_of_the_mean_size": 0.5}, "PBEsol against r²SCAN+rVV10": {"on_each_pair's_order": {"agree": 0, "disagree": 0, "too_close_to_tell": 3}, "mean_difference": -0.417, "mean_absolute_difference_as_percent_of_the_mean_size": 11.7}, "LDA against r²SCAN+rVV10": {"on_each_pair's_order": {"agree": 0, "disagree": 0, "too_close_to_tell": 3}, "mean_difference": -0.407, "mean_absolute_difference_as_percent_of_the_mean_size": 11.4}, "HSE06 against r²SCAN+rVV10": {"on_each_pair's_order": {"agree": 0, "disagree": 0, "too_close_to_tell": 3}, "mean_difference": 1.11, "mean_absolute_difference_as_percent_of_the_mean_size": 31.3}}}, {"quantity": "the barrier to uniform reversal by the tetragonal structure, in meV per formula unit"}, {"quantity": "the barrier to uniform reversal across the cation planes, in meV per formula unit"}, {"quantity": "the barrier on the lowest free path found, in meV per formula unit"}, {"quantity": "the polarisation that reverses by the tetragonal structure, in μC/cm²", "methods_and_checks": ["DFT, from structures that the learned potential PET-MAD proposed. Each semilocal functional has its own relaxations, and any other method is a single point on those of r²SCAN+rVV10. A film is a bulk cell, strained from its own composition's stress-free polar phase. The nearest checks against measurements follow, for r²SCAN+rVV10. The polarisation by the tetragonal route, against spontaneous ones inferred from Y-doped HfO2 films: 12% off on 3 values (mark 20%). This met our marks. That polarisation, against √3 times the remanent one of (111) HfO2 films with Ce, Y or Zr: 2.1 times as large on 5 values (mark 20%); the changes are 46% off; 2 of 2 go the right way. This missed our marks. A remanent value counts only the part of a film that is polar and switches."], "agreement": {"margin": 0.3, "all methods": {"on_each_pair's_order": {"agree": 3, "disagree": 0}}, "r²SCAN against r²SCAN+rVV10": {"on_each_pair's_order": {"agree": 3, "disagree": 0}, "mean_difference": -2.5, "mean_absolute_difference_as_percent_of_the_mean_size": 4.7}, "PBEsol against r²SCAN+rVV10": {"on_each_pair's_order": {"agree": 3, "disagree": 0}, "mean_difference": 0.267, "mean_absolute_difference_as_percent_of_the_mean_size": 0.5}, "LDA against r²SCAN+rVV10": {"on_each_pair's_order": {"agree": 3, "disagree": 0}, "mean_difference": 2.97, "mean_absolute_difference_as_percent_of_the_mean_size": 5.6}}}, {"quantity": "the polarisation that reverses across the cation planes, in μC/cm²", "methods_and_checks": ["DFT, from structures that the learned potential PET-MAD proposed. Each semilocal functional has its own relaxations, and any other method is a single point on those of r²SCAN+rVV10. A film is a bulk cell, strained from its own composition's stress-free polar phase. The nearest checks against measurements follow, for r²SCAN+rVV10. The polarisation by the tetragonal route, against spontaneous ones inferred from Y-doped HfO2 films: 12% off on 3 values (mark 20%). This met our marks. That polarisation, against √3 times the remanent one of (111) HfO2 films with Ce, Y or Zr: 2.1 times as large on 5 values (mark 20%); the changes are 46% off; 2 of 2 go the right way. This missed our marks. A remanent value counts only the part of a film that is polar and switches."], "agreement": {"margin": 0.3, "all methods": {"on_each_pair's_order": {"agree": 2, "disagree": 0, "too_close_to_tell": 1}}, "r²SCAN against r²SCAN+rVV10": {"on_each_pair's_order": {"agree": 3, "disagree": 0}, "mean_difference": 1.83, "mean_absolute_difference_as_percent_of_the_mean_size": 2.7}, "PBEsol against r²SCAN+rVV10": {"on_each_pair's_order": {"agree": 3, "disagree": 0}, "mean_difference": -0.1, "mean_absolute_difference_as_percent_of_the_mean_size": 0.3}, "LDA against r²SCAN+rVV10": {"on_each_pair's_order": {"agree": 2, "disagree": 0, "too_close_to_tell": 1}, "mean_difference": -0.733, "mean_absolute_difference_as_percent_of_the_mean_size": 1.8}}}]}